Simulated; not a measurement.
{"formula": "Ni3Pd13", "space_group": "Amm2", "property": "Bader charges", "method": {"name": "r²SCAN, with Bader's analysis of the density", "program": "our DFT code", "known_error": "In our tests on over 100 crystals, our DFT code's and VASP's mean charges of an element differed by 0.01 e in the median, and by about 0.3 e at most, in perchlorates, where our DFT code's match a calculation with all the electrons."}, "notes": ["Sites are numbered by element in the order of the structure's list, and are given only where an element's atoms differ by 0.05 e or more.", "A Bader charge is not an oxidation state: in a salt it's usually smaller, and in an alloy it also counts how the atoms share the space.", "Our own script averages the atoms' charges, and gives any maximum of the density on a bond between two like atoms of a non-metal or metalloid to those atoms.", "Electrons between the atoms, as in an electride, count as an atom's unless the density has a maximum there.", "The remaining notes are on the crystal's structure and ground state.", "r²SCAN can give a metal moments that are too large, or that the real one lacks, and can choose the wrong order."], "caution": "The crystal's structure or ground state is in some doubt; see the notes after the results.", "values": {"mean_charges_e": {"Ni": 0.41, "Pd": -0.1}, "charges_of_unlike_sites_e": {"Pd1": -0.08, "Pd2": -0.07, "Pd3": -0.08, "Pd4": -0.06, "Pd5": -0.14, "Pd6": -0.09, "Pd7": -0.11}, "mean_basin_volumes_Å3": {"Ni": 11.2, "Pd": 15.1}}, "structure": {"cell": {"a": 7.674, "b": 7.687, "c": 7.782}, "sites": [["Ni", "2a", 0, 0, 0], ["Ni", "4c", 0.2509, 0, 0.2506], ["Pd", "2a", 0, 0, 0.4959], ["Pd", "2b", 0.5, 0, 0.0039], ["Pd", "2b", 0.5, 0, 0.4985], ["Pd", "4c", 0.2442, 0, 0.7506], ["Pd", "4d", 0, 0.2372, 0.246], ["Pd", "4e", 0.5, 0.2449, 0.2509], ["Pd", "8f", 0.2454, 0.2448, 1.0004]], "relaxed_in": "r²SCAN", "starting_structure": "a calculated one from the Alexandria database"}, "ground_state": {"method": "r²SCAN", "program": "our DFT code", "energy_above_hull_meV_per_atom": 20, "magnetic_order": "ferromagnetic", "kind_of_order_is_decided_in_this_method": false}, "notes_on_the_results": {"notes": ["The remaining notes are on the crystal's structure and ground state.", "A distortion to a lower symmetry shifts atoms by up to 0.03 Å, which is averaged out in the structure that is given."]}, "run_times": {"this_property": ["Our DFT code, r²SCAN single point with Bader charges, with its SCF unconverged (32 atoms, 210 k-points, spin-polarised): 39 min on 16 vCPUs (AMD EPYC).", "Our DFT code, r²SCAN single point with Bader charges (32 atoms, 210 k-points, spin-polarised): 35 min on 32 vCPUs (AMD EPYC).", "Together these used 29 vCPU-hours."]}}